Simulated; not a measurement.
{"formula": "YCo2Zn10", "space_group": "Fmmm", "property": "magnetocrystalline anisotropy and orbital moments", "method": {"name": "r²SCAN with spin–orbit coupling, in the projected form, by second variation, summed by tetrahedra, without the spins' canting", "program": "dft", "known_error": "On 20 ferromagnetic metals in our tests, given their measured structures and orders, it had the measured easy direction for 16 and the anisotropy constant within a factor of two for 10, but another order can reverse its sign. r²SCAN has no unique form for spins that can tilt. On 60 random magnets with small cells, in the DFT code but with smearing, older PAW data and coarser k-meshes, the spin–orbit part in its multicollinear form, which we trust less, differed from the projected form's by a median of 21%, and had the other sign for 6."}, "notes": ["The anisotropy is for 0 K, and includes the dipolar energy. We haven't tested the orbital moments against measurements.", "The remaining notes are on the crystal's structure and ground state.", "r²SCAN puts the magnetic metals Cr, Fe and Co too low in energy beside many of their compounds, so one that has been made can seem unstable, most of all where that element is among its competing phases.", "r²SCAN can give a metal moments that are too large, or that the real one lacks, and can choose the wrong order."], "values": {"anisotropy_constant_MJ_per_m3": 0.097, "anisotropy_energy_meV_per_magnetic_atom": 0.057, "easy_axis": "b", "hard_axis": "c", "direction_is_clear_of_the_k_point_error": true, "spin_magnetisation_T": 0.19, "orbital_moments_μB": {"spins along b": {"Y": -0.002, "Co": 0.077}, "spins along a": {"Y": 0.007, "Co": 0.07}}}, "structure": {"cell": {"a": 4.894, "b": 12.26, "c": 12.577}, "sites": [["Y", "4a", 0, 0, 0], ["Co", "8e", 0.25, 0.25, 0], ["Zn", "8d", 0.25, 0, 0.25], ["Zn", "16m", 0, 0.1128, 0.3922], ["Zn", "16m", 0, 0.1804, 0.1696]], "relaxed_in": "r²SCAN", "starting_structure": "a calculated one from the Alexandria database"}, "ground_state": {"method": "r²SCAN", "program": "dft", "energy_above_hull_meV_per_atom": 30, "magnetic_order": "ferromagnetic"}, "notes_on_the_results": {"notes": ["Spin–orbit coupling is added to the collinear state by second variation. In r²SCAN the spin moments within atomic spheres are Y 0.03, Co 1.57 μB.", "The easiest direction is b. Spins along a cost 0.057 meV per magnetic atom more, and along c, the hardest, 0.097. The barrier between the first two is K = 0.097 MJ/m³, to within about 0.012 from the k-points and how they are summed.", "In meV per magnetic atom, the energy along a less that along b is made of +0.087 from spin–orbit coupling in second variation with smearing, −0.006 from removing the smearing and −0.024 from the dipolar fields between the atoms (without a sample's shape). Half the change in each element's spin–orbit energy is Y −0.018, Co +0.125, Zn −0.017. That splits what two elements cause together equally between them, and would add up to the first part if second order were exact.", "Orbital moments are means over a site's atoms, projected on orthogonalised (Löwdin) atomic orbitals, in second variation, and positive where parallel to the atom's spin.", "The anisotropy field 2|K|/M would be 1.31 T and the hardness 1.88, but no field, magnetic hardness or energy product is given as a value where μ₀M is under 0.2 T.", "The dipolar part is summed over the spin density of the run without spin–orbit coupling. It leaves out each atom's field on itself, taking an atom to be all the points that lie nearest to it.", "In its projected form, r²SCAN sees the spin density only along the direction that is being tested, so a tilt of the spins away from that direction has no exchange field. Symmetry lets the spins cant when they lie along some of these directions. The projected form leaves out the energy of that canting, which can exceed the whole anisotropy, and reverse its sign.", "The finest k-mesh has 2,592 points. The directions' energies are summed on it by tetrahedra, which have no smearing but converge more slowly with the k-mesh. The density, the spin and orbital moments and the elements' shares have a Gaussian smearing of 0.1 eV. The PAW data and the cutoff, of 561 eV, are the defaults of the DFT code."]}, "run_times": {"this_property": ["r²SCAN single point (13 atoms, 324 k-points, spin-polarised): 36 s on 8 vCPUs (Intel Xeon).", "NumPy and SciPy, dipolar sum over the spin density: 5 s on 8 vCPUs (Intel Xeon).", "r²SCAN single point with force-theorem magnetic anisotropy, continued from the converged state (13 atoms, 324 k-points, 2,592-point k-mesh for the non-self-consistent bands, spin-polarised): 4.3 min on 8 vCPUs (Intel Xeon).", "Together these used 40 vCPU-minutes."]}}